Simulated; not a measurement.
{"film": "amorphous In–Ga–Zn oxide (In:Ga:Zn = 4:2:3)", "defect": "an oxygen vacancy", "method": "Plane-wave PAW DFT in VASP 6.6.1, with the potentials In_d, Ga_d_GW, Zn, O and H, at 450 eV, in a periodic amorphous cell of about 72 metal atoms, made self-consistent at the one k-point (¼, ¼, ¼). Each run begins with a rough one in PBEsol, which in a charged cell gives a BRMIX warning, as it starts from neutral atoms. Every run is a single point at a structure that r²SCAN relaxed in our DFT code, in a cell that a learned potential had quenched. A defect's structure is a minimum from a search about one site. It needn't be the lowest there, nor its charge the stable one. The cell has one defect for about 100 O, and a uniform background cancels any charge. Its O are matched to the perfect film's by the least movement, which also names any vacant site, and a distance from the defect is from the nearest of that site and its H. r²SCAN and LAK are meta-GGAs, and HSE06 is a screened hybrid. A quadrupole coupling, as NMR sees it, is C_Q = eQV_zz/h, where V_zz is the largest principal value in size of the electric field gradient at the nucleus, with the atoms at rest and no spin. η is that tensor's asymmetry, from 0 to 1, and near 1 the sign of C_Q means little. Q is 2.85783 for ²H, −25.58 for ¹⁷O, 772 for ¹¹⁵In, 107 for ⁷¹Ga and 122 for ⁶⁷Zn, in mb (Pyykkö, Mol. Phys. 116, 1328, 2018), the last good to 8%. The cores are frozen, so their polarisation is left out. The atoms described are any H, any hydroxyl's O, the nearest metal to any H on metal and, where electrons are trapped, the nearby metal or pair of metals whose spheres gain most s electrons in r²SCAN. Beside an H, those must also match the metals that hold the electrons in our DFT code. If that leaves no O or no metal, the most changed one is added, which is that within 4 Å whose 1s level the defect moves most, up or down. In, Ga and Zn count as bonded to O within 2.65, 2.35 and 2.5 Å, and to H within 2.45, 2.2 and 2.25, and H to O within 1.3.", "film's_making": "The film is modelled by 6 cubic, periodic and stoichiometric cells of 168 atoms, with no surface and no hydrogen of their own. A learned potential cooled each from a melt, at 10 K/ps from 1,900 to 700 K, at no pressure. 2 more of this film's cells were dropped for beginning to crystallise. r²SCAN relaxed the cells to zero pressure, though a cube keeps a shear stress of about 1 GPa, and aged them: it put a vacancy (neutral, and +2) or a proton at each O, or a hydride beside each metal atom, relaxed, undid that and relaxed again, and kept any form that was over 0.04 eV lower with no O–O or metal–metal bond. A wider search can still find lower ones. A sputtered or ALD film isn't made so, and its structure may differ.", "known_errors": "Against PySCF's r²SCAN with all electrons in 11 small molecules, the gradients at In, Ga and Zn were on average 10 to 12% too small with the usual potentials, and 2 to 4% with semicore ones, which free the next s and p shells. With either they were about 4% too small at O, and 3% too large at H. In four cells of amorphous InGaZnO₄, semicore potentials raised In's by 10%, Ga's by 9% and Zn's by 4%. No value here is corrected for that. In five defects' cells with the usual potentials, a cutoff of 600 eV or four k-points moved an element's in r²SCAN by under 1% on average. No larger cell was tried, and no second code has repeated a film.", "lab_check": "Against seven measured couplings of Zn, Ga and O in crystalline oxides and hydroxides, r²SCAN's median miss was 20%, which misses our bar of 15%, LAK's 20% and HSE06's 18%. r²SCAN's were 20 to 26% too small at three Ga, 43% at the one Zn, and up to 17% too large at three O. With semicore potentials, which we tried afterwards, its median miss was 18%. We found none at In or H, or in a film.", "series": "Quadrupole couplings: oxygen vacancies in amorphous In–Ga–Zn oxide (In:Ga:Zn = 4:2:3)", "cell": {"name": "cell 5, site 151", "atoms_with_no_defect": "In32 Ga16 Zn24 O96", "side_Å": 12.91, "film's_density_g/cm³": 6.04}, "charge": "0", "metals_about_the_vacant_site_in_the_perfect_film": "In2Zn", "atoms_within_4_Å_of_the_defect_or_described_below,_by_their_numbers_in_this_cell,_xyz_in_Å": "the vacant site: 0.00 0.00 0.00; In 30: -1.61 -0.46 -0.52; Zn 48: 0.83 1.82 0.24; In 24: 0.94 -0.34 -1.82; O 160: 2.32 0.92 -0.66; O 109: -0.47 2.77 -0.66; O 135: -2.57 0.10 1.38; O 158: -0.68 -1.57 -2.38; O 83: 2.25 -2.20 -0.02; O 144: 0.24 1.28 -2.91; O 106: 1.45 2.14 2.00; O 153: -1.14 -2.66 1.56; O 104: -2.57 0.98 -1.95; O 90: -0.72 0.54 3.33; In 31: 3.37 -0.50 0.58; Ga 43: -1.23 2.35 -2.30; In 20: -2.00 1.95 2.29; Zn 57: 1.27 0.74 3.42; In 8: -1.96 -1.28 3.02; O 85: -3.25 -2.00 -0.45; O 77: 2.91 -0.37 2.68", "about_this_form": ["In r²SCAN this form's highest filled level lies 0.3 to 0.7 eV under the conduction edge. "], "nuclei": [{"nucleus": "¹⁷O of atom 160", "is": "the most changed O within 4 Å", "neighbours_(and_how_many_O_each_metal_has)": "Zn at 1.96 Å (3 O), Zn at 2.00 Å (4 O), In at 2.16 Å (5 O), In at 2.20 Å (4 O)", "from_the_defect_Å": 2.58, "in_the_perfect_film": "Zn at 1.94 Å (4 O), Zn at 2.06 Å (4 O), In at 2.15 Å (5 O), In at 2.21 Å (5 O)", "moved_from_there_Å": 0.16, "in_the_perfect_film_in_r²SCAN": {"C_Q_MHz": -2.59, "η": 0.59}, "C_Q_MHz": {"r²SCAN": -2.24, "LAK": -2.11, "HSE06": -2.22}, "η": {"r²SCAN": 0.71, "LAK": 0.65, "HSE06": 0.8}}, {"nucleus": "¹¹⁵In of atom 30", "is": "a metal with a share of the trapped electrons", "neighbours": "O at 2.21, 2.25, 2.25 and 2.35 Å; nearest metal In at 2.86 Å", "from_the_defect_Å": 1.75, "in_the_perfect_film": "O at 2.02, 2.14, 2.17, 2.18 and 2.23 Å; nearest metal In at 3.10 Å", "moved_from_there_Å": 0.27, "s_electrons_gained_in_r²SCAN": 0.16, "in_the_perfect_film_in_r²SCAN": {"C_Q_MHz": -239, "η": 0.82}, "C_Q_MHz": {"r²SCAN": -193, "LAK": -205, "HSE06": -210}, "η": {"r²SCAN": 0.98, "LAK": 0.93, "HSE06": 0.95}}, {"nucleus": "¹¹⁵In of atom 24", "is": "a metal with a share of the trapped electrons", "neighbours": "O at 2.08, 2.10, 2.11 and 2.20 Å; nearest metal In at 2.86 Å", "from_the_defect_Å": 2.07, "in_the_perfect_film": "O at 2.08, 2.09, 2.10, 2.14 and 2.21 Å; nearest metal Zn at 2.98 Å", "moved_from_there_Å": 0.12, "s_electrons_gained_in_r²SCAN": 0.05, "in_the_perfect_film_in_r²SCAN": {"C_Q_MHz": -204, "η": 0.76}, "C_Q_MHz": {"r²SCAN": 132, "LAK": 132, "HSE06": 139}, "η": {"r²SCAN": 0.4, "LAK": 0.38, "HSE06": 0.4}}], "other_atoms_within_4_Å": {"columns": "the atom (and its neighbours), its distance from the defect in Å, C_Q in MHz in the perfect film in r²SCAN, the same here in r²SCAN, LAK and HSE06, and η here in r²SCAN", "rows": ["Zn 48 (3 O, was 4 O) 2.01 20.8 47.7 48.0 48.1 0.43", "O 109 (GaZn2) 2.89 4.57 3.89 3.53 4.12 0.91", "O 135 (In4) 2.92 2.06 1.97 1.82 2.00 0.36", "O 158 (In2Zn2) 2.93 -1.52 -1.60 -1.49 -1.44 0.21", "O 83 (In3) 3.15 3.81 3.30 3.13 3.46 0.95", "O 144 (InGa2) 3.19 4.92 5.20 4.79 5.43 0.15", "O 106 (GaZn2) 3.26 4.23 4.29 3.99 4.45 0.31", "O 153 (InGaZn) 3.29 4.63 4.23 4.00 4.43 0.90", "O 104 (In2Ga2, was InGa2) 3.38 3.94 3.04 2.91 3.13 0.77", "O 90 (In3Zn) 3.45 1.98 1.74 1.60 1.80 0.68", "In 31 (5 O) 3.46 268 262 259 277 0.71", "Ga 43 (5 O, was 4 O) 3.51 -19.5 -17.4 -17.7 -18.1 0.80", "In 20 (5 O) 3.61 186 178 175 189 0.95", "Zn 57 (5 O) 3.72 21.0 21.2 21.7 21.5 0.23", "In 8 (6 O) 3.83 -90 -82 -79 -87 0.96", "O 85 (In2Ga2, was InGa2) 3.84 3.82 3.12 2.98 3.25 0.84", "O 77 (In2GaZn) 3.98 1.86 -1.84 -1.67 -1.96 0.95"]}, "run_times": ["r²SCAN ground state, with core levels and field gradients, in VASP, 2 runs (167 to 168 atoms): 657 to 877 s each on 16 vCPUs (AMD EPYC).", "LAK ground state, with core levels and field gradients, in VASP (167 atoms): 1,224 s on 16 vCPUs (AMD EPYC).", "HSE06 ground state, with core levels and field gradients, in VASP (167 atoms): 3,542 s on 16 vCPUs (AMD EPYC)."]}